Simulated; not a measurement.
{"formula": "Rb5Np2O8(O2)2", "space_group": "C2/m", "property": "plasma frequency and Fermi velocity", "method": {"name": "r²SCAN", "program": "The DFT code and BoltzTraP2 26.3.1", "known_error": "In our tests on 28 metals, its plasma frequencies missed the measured ones by 13% in the median and were mostly too high, most of all in the magnets Fe and FeSn, at 1.7 and 2.6 times the measured."}, "notes": ["BoltzTraP2 interpolated the bands from 440 irreducible k-points. The sums over the Fermi surface are at 300 K, without spin–orbit coupling. The plasma frequency is Drude's, unscreened. All electrons are taken to have one mean free path λ, which isn't calculated. Correlations that make electrons heavier are left out.", "In reality an actinide's 5f bands are much changed by spin–orbit coupling and by correlation, which are left out, so these figures are only a rough guide wherever those bands reach the Fermi level.", "These are the figures of the magnetic order that is given, and can change much with that order.", "The remaining notes are on the crystal's structure and ground state.", "r²SCAN can give a metal moments that are too large, or that the real one lacks, and can choose the wrong order."], "caution": "Some of these results are doubtful; see the notes after them.", "structure": {"cell": {"a": 12.982, "b": 9.162, "c": 6.389, "beta": 98.41}, "sites": [["Rb", "2a", 0, 0, 0], ["Rb", "4i", 0.2427, 0, 0.4481], ["Rb", "4i", 0.3696, 0, 0.9771], ["Np", "4h", 0, 0.2518, 0.5], ["O", "4i", 0.0442, 0, 0.5777], ["O", "4i", 0.4702, 0, 0.5865], ["O", "8j", 0.0886, 0.2335, 0.2883], ["O", "8j", 0.1205, 0.2708, 0.7062]], "relaxed_in": "r²SCAN", "starting_structure": "a calculated one from the Alexandria database"}, "values": {"plasma_frequency_eV": 0.2, "rms_fermi_velocity_1e5_m_per_s": 0.33, "resistivity_times_mean_free_path_1e-16_ohm_m2": 456, "lowest_plasma_frequency_eV": 0.16, "highest_plasma_frequency_eV": 0.23, "resistivity_times_mean_free_path_along_best_axis_1e-16_ohm_m2": 387, "resistivity_times_mean_free_path_along_worst_axis_1e-16_ohm_m2": 541, "spin_polarisation_of_current_percent": -99}, "ground_state": {"method": "r²SCAN", "program": "dft", "energy_above_hull_meV_per_atom": 137, "magnetic_order": "ferromagnetic", "kind_of_order_is_decided_in_this_method": false}, "notes_on_the_results": {"notes": ["The plasma frequency is 0.23 eV at 7° from a, 0.21 along b and 0.16 at 7° from the normal to the ab plane, with a root mean square of 0.20.", "The resistivity times λ is 387 × 10⁻¹⁶ Ω m² along [10−1], 466 along b and 541 at 25° from the normal to the ab plane, with a harmonic mean of 456.", "The mean plasma frequency is 0.02 eV for the majority spin and 0.20 eV for the minority spin, which add in squares. In these sums the two spins have 0.00 and 0.28 states per eV and atom. With one relaxation time, the current's spin polarisation is 99%, in favour of the minority spin.", "A plasma frequency under 0.2 eV may be mostly the k-mesh's noise.", "The remaining notes are on the crystal's structure and ground state.", "The magnetic order is undecided, since a rougher run with opposed spins, which are slight within the atomic spheres, ended near or below parallel spins and wasn't followed up.", "The crystal's O₂ or O₃ groups have unpaired electrons, which r²SCAN spreads into a band. The superoxides of K, Rb and Cs are really insulators (Kováčik et al., 2012, arXiv:1206.1423), and this crystal may well be one too."]}, "run_times": {"this_property": ["r²SCAN single point with band energies, 5 runs (19 atoms, 256 k-points, spin-polarised): from 83 s (bands at 67 k-points) to 3.1 min (bands at 320 k-points) on 16 vCPUs, summing to 9.2 min.", "BoltzTraP2, band interpolation and Boltzmann transport, 3 runs (19 atoms, 6 bands): from 3 s (67 irreducible k-points) to 4 s (440 irreducible k-points) on 4 vCPUs (AMD EPYC), summing to 10 s.", "Together these used 2.5 vCPU-hours."]}}